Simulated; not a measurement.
{"formula": "NiGaTe2", "space_group": "I-42d", "property": "Bader charges", "method": {"name": "r²SCAN+rVV10, with Bader's analysis of the density", "program": "our DFT code", "known_error": "In our tests on over 100 crystals, our DFT code's and VASP's mean charges of an element differed by 0.01 e in the median, and by about 0.3 e at most, in perchlorates, where our DFT code's match a calculation with all the electrons."}, "notes": ["A Bader charge is not an oxidation state: in a salt it's usually smaller, and in an alloy it also counts how the atoms share the space.", "Our own script averages the atoms' charges, and gives any maximum of the density on a bond between two like atoms of a non-metal or metalloid to those atoms.", "Electrons between the atoms, as in an electride, count as an atom's unless the density has a maximum there.", "The values leave out spin–orbit coupling."], "caution": "The crystal's structure or ground state is in some doubt; see the notes after the results.", "structure": {"cell": {"a": 5.918, "c": 11.74}, "sites": [["Ni", "4a", 0, 0, 0], ["Ga", "4b", 0, 0, 0.5], ["Te", "8d", 0.2214, 0.25, 0.125]], "relaxed_in": "r²SCAN+rVV10", "starting_structure": "a calculated one from the Alexandria database"}, "values": {"mean_charges_e": {"Ni": 0.06, "Ga": 0.59, "Te": -0.32}, "mean_basin_volumes_Å3": {"Ni": 16.2, "Ga": 18.7, "Te": 33.9}}, "ground_state": {"method": "r²SCAN+rVV10", "program": "our DFT code", "energy_above_hull_meV_per_atom": 114, "magnetic_order": "ferromagnetic"}, "notes_on_the_results": {"notes": ["The remaining notes are on the crystal's structure and ground state.", "DFT often gives a metal weak moments that the real one lacks, so this one's may not be real.", "The Ni ions lie on a symmetry axis and, by a rough count from the net moment, may have their d level partly filled, and no run started from a Jahn–Teller distortion that alternates from ion to ion. So r²SCAN+rVV10 could have missed a gap that needs such a distortion, or an order of the orbitals or charges."]}, "run_times": {"this_property": ["Our DFT code, r²SCAN+rVV10 single point with Bader charges (8 atoms, 432 k-points, spin-polarised): 40 s on 16 vCPUs (AMD EPYC)."]}}